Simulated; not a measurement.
{"material": "amorphous Sb₅₁Ge₁₂Se₃₇", "family": "selector and phase-change alloys", "design": {"base": "Sb", "second": "Se", "second_percent": 37, "third": "Ge", "third_percent": 12, "fourth": null, "fourth_percent": 0}, "nominal_atomic_percent": {"Ge": 12.0, "Sb": 51.0, "Se": 37.0}, "method": "One cell of this glass, which learned potentials quenched from the melt and DFT then relaxed. One cell's values scatter about the glass's. The melts were cooled under a load, which was chosen to bring six trial glasses near their measured densities. So fast a quench leaves more disorder than a real glass has, and the composition may really crystallise or unmix. VASP then calculated the cells in r²SCAN+rVV10 at one k-point, without spin. A cell counts as relaxed if no force is over 0.15 eV/Å. A learned potential proposes how the ions follow a strain or a field, and directions in which it slides are pinned. That can leave one cell's modulus a fifth too high. The moduli are Voigt's averages, an upper bound. Neighbours are counted within 0.4 Å of the sum of their covalent radii but not across four-membered rings, and their means are over the atoms. The mean bond length averages each kind of bond's median. The formation energy is from the elements' crystals and molecules, whose runs had their own cutoff and k-meshes, with no correction. The electrons' responses are plain r²SCAN's. The spectrum is of independent electrons on a finer mesh, with the empty bands raised by HSE06's shift. Tauc's line is fitted where α is 100,000 to 400,000 per cm. The index is at 1550 nm, from that spectrum alone. The index leaves out the defects' absorption, below the Tauc gap or under 0.25 eV in r²SCAN. A nearly gapless cell's index can be a fifth from the others'.", "check_against_measurements": {"summary": "Against measurements on chalcogenide films and glasses, this method's mean error, and its root-mean-square error in a change, were: density 3% low and 4% (32 cases, and 1 with no value); Young's modulus 14% low and 20% (32 cases); index 7% high and 11% (18 cases); dielectric constant κ 4% high and 24% (8 cases, and 2 with no value); Tauc gap 22% low and 29% (27 cases). Over amorphous materials of all sorts, they were 1% high and 2% for 50 bond lengths, and 1% high and 13% for 53 coordination numbers. Between like materials the Tauc gap did no better than predicting no change. There were too few cases to judge dielectric constant κ. No formation energy or thermal conductivity was compared.", "properties": {"density": {"bar": "met", "least_change_taken_as_resolved": "10%"}, "Young's modulus": {"bar": "missed, with an error in a change of 20%, against a bar of 13% and 44% for predicting no change", "least_change_taken_as_resolved": "22%"}, "refractive index": {"bar": "missed, with an error in a change of 11%, against a bar of 3.5% and 22% for predicting no change", "least_change_taken_as_resolved": "13%"}, "mean bond length": {"bar": "missed, with an error in a change of 2.7% among films, against a bar of 2% and 22% for predicting no change", "least_change_taken_as_resolved": "4%"}, "mean coordination number": {"bar": "missed, with an error in a change of 13% (15% among films), against a bar of 10% and 69% for predicting no change", "least_change_taken_as_resolved": "17%"}}, "failed": {"Tauc gap, between like materials": "an error in a change of 29%, against a bar of 9% and 24% for predicting no change"}}, "atoms_in_the_cell": {"Ge": 12, "Sb": 50, "Se": 36}, "density_g_per_cm3": 5.547, "youngs_modulus_gpa": 30.14, "mean_coordination": 2.878, "mean_bond_length_angstrom": 2.711, "formation_energy_ev_per_atom": -0.044, "refractive_index": 4.77, "tauc_gap_ev": 0.554, "bulk_modulus_gpa": 22.135, "shear_modulus_gpa": 11.838, "hse06_gap_between_levels_at_gamma_ev": 0.509, "failures": ["It gave no response to a field. The electrons didn't reach self-consistency."], "structure_from_the_learned_potential": {"cubic_cell_side_angstrom": 14.194, "positions_angstrom": {"Ge": [[6.128, 9.679, 9.116], [6.171, 7.258, 5.434], [11.064, 8.236, 4.958], [2.504, 6.046, 13.986], [5.575, 5.132, 2.208], [12.02, 10.619, 7.331], [12.105, 12.597, 1.746], [13.723, 7.34, 8.27], [11.866, 0.998, 13.481], [8.838, 6.944, 2.476], [9.922, 7.824, 8.608], [10.258, 4.171, 9.478]], "Sb": [[4.154, 13.806, 5.2], [10.289, 13.989, 8.717], [1.97, 9.056, 11.754], [13.831, 9.575, 13.394], [8.28, 12.426, 7.291], [10.027, 1.949, 6.612], [6.618, 6.045, 9.536], [0.187, 5.332, 0.826], [1.003, 9.494, 1.73], [2.759, 12.655, 1.57], [12.884, 2.416, 3.238], [8.9, 11.124, 1.96], [8.635, 4.315, 13.243], [6.034, 11.776, 4.465], [12.931, 0.482, 5.377], [6.642, 11.764, 10.785], [1.229, 11.14, 6.524], [4.442, 9.654, 6.981], [0.731, 12.875, 4.235], [5.362, 8.832, 1.984], [8.048, 3.228, 8.281], [13.002, 1.571, 9.792], [5.351, 1.606, 13.687], [4.401, 11.393, 13.802], [8.05, 0.315, 5.253], [4.32, 0.845, 2.257], [3.367, 0.564, 10.743], [1.464, 1.068, 8.592], [6.562, 13.245, 13.556], [10.163, 12.744, 14.152], [0.759, 13.141, 13.278], [2.194, 2.843, 2.614], [3.233, 4.151, 4.95], [0.709, 6.932, 3.148], [7.116, 13.366, 2.258], [8.257, 1.122, 10.305], [9.329, 8.503, 13.203], [14.19, 5.558, 10.998], [3.028, 7.587, 8.59], [12.792, 6.89, 13.186], [5.916, 3.209, 4.138], [1.977, 1.613, 12.99], [13.722, 2.899, 12.225], [3.56, 10.633, 3.514], [11.479, 4.24, 4.943], [4.537, 2.812, 9.321], [9.276, 4.296, 3.025], [11.005, 10.737, 12.317], [10.708, 13.649, 3.825], [13.162, 10.755, 3.29]], "Se": [[7.727, 8.612, 3.849], [0.809, 9.331, 9.363], [2.509, 5.63, 11.646], [5.608, 4.262, 11.233], [4.358, 6.856, 3.506], [10.31, 2.87, 11.534], [13.516, 12.308, 7.988], [9.169, 11.463, 10.43], [1.732, 2.02, 5.133], [10.645, 4.493, 0.643], [7.834, 8.621, 7.765], [13.217, 8.912, 6.152], [3.435, 12.102, 7.598], [10.521, 8.246, 1.292], [5.742, 1.273, 6.423], [12.329, 6.507, 3.522], [2.111, 3.577, 8.704], [7.092, 6.441, 0.782], [4.037, 4.349, 0.521], [10.08, 6.371, 10.498], [10.546, 1.575, 2.279], [5.588, 8.099, 10.844], [7.394, 5.047, 5.341], [4.835, 5.734, 7.695], [3.528, 8.2, 0.013], [10.495, 6.524, 6.748], [13.613, 0.2, 1.065], [7.741, 2.251, 0.36], [2.928, 11.542, 11.594], [12.363, 3.888, 8.42], [7.496, 10.087, 14.166], [6.273, 13.675, 9.082], [12.847, 13.568, 11.697], [1.437, 6.64, 6.819], [11.521, 9.416, 9.332], [10.312, 11.217, 5.853]]}}, "structure_relaxed_by_dft": {"cubic_cell_side_angstrom": 14.317, "positions_angstrom": {"Ge": [[6.264, 9.734, 9.236], [6.2, 7.284, 5.473], [11.133, 8.253, 5.101], [2.625, 6.114, 14.144], [5.651, 5.206, 2.247], [12.096, 10.68, 7.39], [12.136, 12.585, 1.738], [13.844, 7.429, 8.448], [11.98, 0.929, 13.608], [8.874, 7.051, 2.424], [10.01, 7.864, 8.647], [10.44, 4.243, 9.587]], "Sb": [[4.156, 14.114, 5.256], [10.448, 14.199, 8.682], [1.923, 9.128, 11.93], [13.905, 9.605, 13.641], [8.356, 12.635, 7.353], [10.113, 2.011, 6.643], [6.713, 6.049, 9.599], [0.287, 5.351, 0.842], [0.987, 9.532, 1.875], [2.805, 12.861, 1.634], [12.889, 2.414, 3.119], [8.894, 11.138, 1.861], [8.773, 4.38, 13.304], [5.997, 12.029, 4.697], [12.94, 0.488, 5.31], [6.801, 11.867, 10.928], [1.239, 11.216, 6.558], [4.485, 9.744, 7.175], [0.66, 12.988, 4.279], [5.408, 8.964, 2.013], [8.213, 3.252, 8.383], [13.115, 1.636, 9.942], [5.452, 1.678, 13.708], [4.472, 11.564, 13.971], [8.073, 0.426, 5.269], [4.496, 0.801, 2.365], [3.324, 0.587, 10.76], [1.372, 1.12, 8.658], [6.597, 13.464, 13.629], [10.178, 12.8, 14.232], [0.751, 13.219, 13.36], [2.286, 2.814, 2.514], [3.135, 4.293, 4.843], [0.692, 6.928, 3.207], [7.086, 13.32, 2.285], [8.417, 1.114, 10.387], [9.358, 8.56, 13.186], [0.06, 5.546, 11.151], [3.097, 7.624, 8.759], [12.956, 6.848, 13.341], [5.862, 3.269, 4.251], [2.005, 1.569, 13.083], [13.868, 2.888, 12.435], [3.585, 10.802, 3.57], [11.605, 4.338, 4.862], [4.551, 2.856, 9.338], [9.372, 4.394, 2.956], [11.071, 10.811, 12.368], [10.717, 13.699, 3.808], [13.223, 10.81, 3.408]], "Se": [[7.772, 8.688, 3.868], [0.868, 9.399, 9.474], [2.565, 5.583, 11.814], [5.747, 4.222, 11.288], [4.4, 6.956, 3.518], [10.463, 2.966, 11.652], [13.624, 12.387, 7.982], [9.342, 11.653, 10.462], [1.503, 2.249, 5.037], [10.774, 4.541, 0.655], [7.943, 8.702, 7.789], [13.319, 8.927, 6.261], [3.298, 11.987, 7.939], [10.571, 8.283, 1.139], [5.818, 1.462, 6.497], [12.398, 6.656, 3.475], [2.126, 3.617, 8.649], [7.122, 6.512, 0.775], [4.168, 4.412, 0.506], [10.169, 6.444, 10.583], [10.533, 1.521, 2.278], [5.736, 8.095, 10.953], [7.461, 5.075, 5.316], [4.88, 5.727, 7.785], [3.594, 8.299, 14.312], [10.629, 6.463, 6.855], [13.693, 0.064, 1.09], [7.872, 2.284, 0.218], [2.984, 11.59, 11.76], [12.605, 3.961, 8.584], [7.499, 10.113, 14.183], [6.402, 13.851, 9.256], [12.941, 13.654, 11.814], [1.453, 6.663, 7.021], [11.59, 9.475, 9.406], [10.352, 11.296, 5.923]]}}, "run_times": ["melt and quench on a learned NEP in LAMMPS, and an anneal on PET-MAD-S 1.6, 6 runs (98 to 102 atoms): 891 to 1,330 s each on 4 vCPUs (AMD EPYC).", "r²SCAN+rVV10 relaxation in VASP, 6 runs (98 to 102 atoms): 448 to 1,198 s each on 16 vCPUs (AMD EPYC, Intel Xeon).", "r²SCAN response to a field in VASP, 2 runs (98 to 102 atoms): 2,824 to 4,883 s each on 16 vCPUs (AMD EPYC).", "r²SCAN+rVV10 force constants in VASP (98 atoms): 508 s on 16 vCPUs (Intel Xeon).", "r²SCAN+rVV10 elastic constants in VASP, 6 runs (98 to 102 atoms): 955 to 1,389 s each on 16 vCPUs (AMD EPYC, Intel Xeon).", "HSE06 levels in VASP, 4 runs (98 to 102 atoms): 151 to 291 s each on 16 vCPUs (AMD EPYC, Intel Xeon).", "r²SCAN optical spectrum in VASP, 4 runs (98 to 102 atoms): 390 to 715 s each on 16 vCPUs (AMD EPYC, Intel Xeon).", "r²SCAN response to a field in VASP, with no result, 2 runs: 47 to 8,521 s each on 16 vCPUs (AMD EPYC, Intel Xeon)."]}